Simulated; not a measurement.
{"formula": "Na2Ti3O7", "space_group": "P2_1/m", "property": "relaxed structure and ground state", "method": {"name": "revPBE", "program": "dft", "in_general": "The crystal is relaxed with density functional theory in a plane-wave PAW code, using revPBE, a GGA functional, with spin. DFT starts from a learned potential's guess (PET-MAD or PET-OMat) where that lies near the starting structure, and from the starting structure too where the guess goes far. A few collinear magnetic orders are tried wherever a moment survives, and the relaxation keeps the starting symmetry unless such an order lowers it. All this is at 0 K, for perfectly ordered crystals, without zero-point energy, spin–orbit coupling, a Hubbard U or long-range dispersion forces."}, "structure": {"cell": {"a": 8.757, "b": 3.834, "c": 9.318, "beta": 101.7}, "sites": [["Na", "2e", 0.0029, 0.25, 0.1564], ["Na", "2e", 0.1805, 0.25, 0.5951], ["Ti", "2e", 0.5322, 0.25, 0.2783], ["Ti", "2e", 0.6465, 0.25, 0.9839], ["Ti", "2e", 0.7445, 0.25, 0.6719], ["O", "2e", 0.308, 0.25, 0.3193], ["O", "2e", 0.4155, 0.25, 0.0447], ["O", "2e", 0.5131, 0.25, 0.7524], ["O", "2e", 0.6513, 0.25, 0.4588], ["O", "2e", 0.7171, 0.25, 0.1848], ["O", "2e", 0.8209, 0.25, 0.9081], ["O", "2e", 0.9382, 0.25, 0.6542]], "relaxed_in": "revPBE", "starting_structure": "a measured one from the Crystallography Open Database", "before_relaxation": {"space_group": "P2_1/m", "cell": {"a": 8.571, "b": 3.804, "c": 9.135, "beta": 101.57}, "sites": [["Na", "2e", 0.008, 0.25, 0.154], ["Na", "2e", 0.182, 0.25, 0.595], ["Ti", "2e", 0.5278, 0.25, 0.2806], ["Ti", "2e", 0.642, 0.25, 0.9811], ["Ti", "2e", 0.7467, 0.25, 0.673], ["O", "2e", 0.291, 0.25, 0.313], ["O", "2e", 0.405, 0.25, 0.031], ["O", "2e", 0.497, 0.25, 0.745], ["O", "2e", 0.64, 0.25, 0.473], ["O", "2e", 0.721, 0.25, 0.195], ["O", "2e", 0.814, 0.25, 0.885], ["O", "2e", 0.938, 0.25, 0.645]]}}, "values": {"volume_Å3_per_atom": 12.77, "density_g_per_cm3": 3.27, "formation_energy_eV_per_atom": -2.634, "band_gap_eV": 3.03, "least_direct_gap_eV": 3.06, "magnetic_order": "none"}, "measured": ["Measured at an unlisted temperature: a = 8.571 Å, b = 3.804 Å, c = 9.135 Å and β = 101.57° (Andersson and Wadsley, Acta Crystallographica 14, 1245, 1961; COD 2310331). The relaxed volume is 5.0% larger. In the measured cell, the relaxed fractional coordinates put every atom within 0.21 Å of its measured place. One O atom's nearest neighbours in the measured crystal include Ti at 1.91 Å, and in the relaxed one those two lie 2.17 Å apart."], "notes_on_the_results": {"notes": ["Relaxed Na₂Ti₃O₇: space group P2_1/m, 24 atoms in the primitive cell, 12.77 Å³ per atom, 3.27 g/cm³", "Neighbours: Na1 has 7 O at 2.53 to 2.79 Å. Na2 has 9 O at 2.30 to 3.03 Å. Ti1 and Ti2 have 6 O at 1.79 to 2.24 Å [TiO₆ octahedron, uneven bonds, angles 78 to 105°]. Ti3 has 6 O (1 at 1.74 and 5 at 1.98 to 2.30 Å) [TiO₆ octahedron, uneven bonds, angles 76 to 104°]. O1 has 3 Ti (2 at 1.98 and 1 at 2.07 Å) and 1 Na at 2.79 Å. O2 has 4 Ti (2 at 2.00 and 2 at 2.21 Å). O3 has 4 Ti (2 at 1.97, 1 at 2.24 and 1 at 2.30 Å, the nearest two 154° apart). O4 has 2 Ti at 1.79 and 1.99 Å (169° apart) and 2 Na at 2.53 Å. O5 has 2 Ti at 1.85 and 1.99 Å (108° apart) and 3 Na (1 at 2.57 and 2 at 2.82 Å). O6 has 2 Ti at 1.81 and 2.17 Å (107° apart) and 3 Na (1 at 2.53 and 2 at 2.61 Å). O7 has 1 Ti at 1.74 Å and 5 Na (1 at 2.30, 2 at 2.59 and 2 at 3.03 Å). The shortest Ti–Ti distance is 3.10 Å, Na–Ti 3.11 Å and Na–Na 3.48 Å.", "DFT ends in this structure both from the starting structure and from a learned potential's guess.", "Formation energy: −2.634 eV per atom, from bcc Na (space group Im-3m), hcp Ti (space group P6_3/mmc) and O₂ molecules.", "Magnetism: no moments survive from a start with parallel spins.", "Band gap (revPBE): 3.03 eV, indirect, from Γ to the zone-boundary point k = (0, 0, 0.5). The least direct gap is 3.06 eV, at Γ. Here k is in the reciprocal axes of the conventional cell."]}, "run_times": {"this_calculation": ["The learned potential PET-MAD, first guess at the structure, which DFT may not use (24 atoms): 17 s on 4 vCPUs (Intel Xeon).", "revPBE single point, 3 runs (24 atoms): from 9 s (120 k-points) to 17 s (36 k-points, spin-polarised) on 4 vCPUs (AMD EPYC), summing to 42 s.", "revPBE relaxation (24 atoms, 36 k-points, 14 steps): 29 s on 16 vCPUs (AMD EPYC).", "revPBE relaxation (24 atoms, 30 k-points, 10 steps): 51 s on 4 vCPUs (AMD EPYC).", "revPBE single point with band energies (24 atoms, 30 k-points, bands at 92 k-points): 7 s on 16 vCPUs (AMD EPYC).", "revPBE single point with band energies (24 atoms, 30 k-points, bands at 42 k-points): 11 s on 4 vCPUs (AMD EPYC).", "Together these used 18 vCPU-minutes."]}}